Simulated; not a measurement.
{"formula": "Ba4Ag3Ge20", "space_group": "Pm-3n", "property": "relaxed structure and ground state", "method": {"name": "RPBE", "program": "dft", "in_general": "The crystal is relaxed with density functional theory in a plane-wave PAW code, using RPBE, a GGA functional, with spin. DFT starts from a learned potential's guess (PET-MAD or PET-OMat) where that lies near the starting structure, and from the starting structure too where the guess goes far. A few collinear magnetic orders are tried wherever a moment survives, and the relaxation keeps the starting symmetry unless such an order lowers it. All this is at 0 K, for perfectly ordered crystals, without zero-point energy, spin–orbit coupling, a Hubbard U or long-range dispersion forces."}, "structure": {"cell": {"a": 11.129}, "sites": [["Ba", "2a", 0, 0, 0], ["Ba", "6c", 0.25, 0, 0.5], ["Ag", "6d", 0.25, 0.5, 0], ["Ge", "16i", 0.1828, 0.1828, 0.1828], ["Ge", "24k", 0, 0.1149, 0.307]], "relaxed_in": "RPBE", "starting_structure": "a calculated one from the Materials Project", "before_relaxation": {"space_group": "Pm-3n", "cell": {"a": 11.02}, "sites": [["Ba", "2a", 0, 0, 0], ["Ba", "6c", 0.25, 0, 0.5], ["Ag", "6d", 0.25, 0.5, 0], ["Ge", "16i", 0.1829, 0.1829, 0.1829], ["Ge", "24k", 0, 0.1152, 0.3073]]}}, "values": {"volume_Å3_per_atom": 25.52, "density_g_per_cm3": 5.6, "formation_energy_eV_per_atom": -0.25, "band_gap_eV": 0.0, "magnetic_order": "none"}, "notes_on_the_results": {"notes": ["Relaxed Ba₄Ag₃Ge₂₀: space group Pm-3n, 54 atoms in the primitive cell, 25.52 Å³ per atom, 5.60 g/cm³", "Neighbours: Ba1 has 20 Ge (8 at 3.52 and 12 at 3.65 Å). Ba2 has 16 Ge (8 at 3.74 and 8 at 4.14 Å) and 4 Ag at 3.93 Å [4 more Ge at 4.33 Å]. Ag has 4 Ge at 2.62 Å and 4 Ba at 3.93 Å. Ge1 has 4 Ge (3 at 2.57 and 1 at 2.59 Å), 4 Ba (1 at 3.52 and 3 at 4.14 Å) and 3 Ag at 4.14 Å [9 more Ge at 4.07 to 4.19 Å]. Ge2 has 3 Ge (1 at 2.56 and 2 at 2.57 Å), 1 Ag at 2.62 Å and 3 Ba (1 at 3.65 and 2 at 3.74 Å) [1 more Ba at 4.33 Å].", "Formation energy: −0.250 eV per atom, from bcc Ba (space group Im-3m), fcc Ag (space group Fm-3m) and Ge (space group Fd-3m).", "Magnetism: no moments survive from a start with parallel spins.", "Band gap (RPBE): none, so it is a metal. Its Fermi level lies about 0.1 eV below a gap of about 0.3 eV, with 2 holes between them for every 54 atoms. The density of states at the Fermi level, averaged over about 0.1 eV, is 0.32 per eV per atom."]}, "run_times": {"this_calculation": ["The learned potential PET-MAD, first guess at the structure, which DFT may not use (54 atoms): 9 s on 4 vCPUs (AMD EPYC).", "RPBE single point, 3 runs (54 atoms): from 17 s (3×3×3 k-mesh, spin-polarised) to 32 s (5×5×5 k-mesh) on 16 vCPUs (AMD EPYC), summing to 77 s.", "RPBE single point (54 atoms, 32 k-points, light settings): 24 s on 4 vCPUs (AMD EPYC).", "RPBE relaxation (54 atoms, 32 k-points, 5 steps): 26 s on 16 vCPUs (Intel Xeon).", "RPBE single point with band energies, 2 runs (54 atoms, 32 k-points, bands at 19 k-points): 24 to 42 s each on 16 vCPUs (AMD EPYC).", "Together these used 47 vCPU-minutes."]}}